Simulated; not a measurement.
{"formula": "C6H6AgNO3S", "space_group": "P2_1/c", "property": "self-trapping of a carrier as a small polaron", "of": {"carrier": "electron"}, "method": {"name": "r²SCAN+rVV10 supercell at one k-point, searched from several distortions in PBEsol, with the carrier's self-interaction avoided by taking its energy from an orbital of the distorted, neutral cell and its forces from a run with a twentieth of it, and corrected for the cell's size", "program": "VASP 6.6.1, with our DFT code for the permittivities, and pydefect 0.10.1 for the correction", "known_error": "In 34 cases in oxides and halides, of which only three were free holes, it agreed with measurement on whether a carrier traps itself."}, "notes": ["The remaining notes are on the crystal's structure and ground state.", "r²SCAN+rVV10 puts Cu's and Ag's filled d levels too high, so such a compound's gap is typically 0.6 to 1.1 eV too narrow, and can close."], "caution": "Some of these results are doubtful; see the notes after them.", "values": {"trapping_energy_eV": null}, "structure": {"cell": {"a": 9.104, "b": 8.778, "c": 9.383, "beta": 100.9}, "sites": [["Ag", "4e", 0.0398, 0.2173, 0.1153], ["C", "4e", 0.3257, 0.093, 0.6258], ["C", "4e", 0.3716, 0.615, 0.7571], ["C", "4e", 0.3812, 0.0334, 0.7633], ["C", "4e", 0.4224, 0.1648, 0.5476], ["C", "4e", 0.4265, 0.676, 0.8941], ["C", "4e", 0.4674, 0.5433, 0.6793], ["O", "4e", 0.1067, 0.5046, 0.7608], ["O", "4e", 0.1247, 0.7263, 0.2069], ["O", "4e", 0.1652, 0.5822, 0.5285], ["N", "4e", 0.1712, 0.0803, 0.5673], ["H", "4e", 0.127, -0.0101, 0.613], ["H", "4e", 0.1519, 0.0657, 0.4573], ["H", "4e", 0.3053, 0.522, 0.3231], ["H", "4e", 0.3513, 0.7319, 0.9546], ["H", "4e", 0.3789, 0.2103, 0.4403], ["H", "4e", 0.4221, 0.4945, 0.5744], ["S", "4e", 0.1792, 0.6202, 0.6827]], "relaxed_in": "r²SCAN+rVV10", "starting_structure": "a measured one from the Crystallography Open Database"}, "ground_state": {"method": "r²SCAN+rVV10", "program": "our DFT code", "energy_above_hull_meV_per_atom": 235, "magnetic_order": "none"}, "notes_on_the_results": {"notes": ["The supercell has 72 atoms, and its images lie 8.8 Å apart. In that cell, at one mean-value k-point, away from Γ, VASP relaxed three starting distortions with PBEsol, and then with r²SCAN+rVV10 the lowest that stayed localised. In r²SCAN+rVV10, at that k-point, the undistorted cell's lowest empty orbital is 75% on C, 10% on Ag and 9% on O, counting only what lies within spheres about the atoms, which would miss much of it if it is s-like. The electron's level is the energy of the lowest empty orbital of the distorted, neutral cell.", "The numbers below aren't settled, and the electron may not be trapped at all, since it is spread over many atoms, and bound only by the correction for the cell's size.", "The electron may trap itself, but gains only 0.15 eV over a free one at the conduction-band bottom, which is within this method's error. Its level lies 0.65 eV below that edge, and the distortion costs 0.50 eV of that.", "23% of its orbital is on one C, with 32% in all on two more C nearby. The first C's 2 bonds to C, of 1.40 Å, lengthen by 0.01 Å, and its bond to N, of 1.42 Å, lengthens by 0.02 Å.", "These energies already include pydefect's correction for the cell's small size, mostly for the ions' polarisation beyond it. It lowers the electron's energy by 0.22 eV and deepens its level by 0.45 eV, but those parts depend on the supercell, and only the totals belong to the crystal. The correction uses a high-frequency permittivity of 2.6 to 3.6 by axis, and a static permittivity of 4.2 to 5.2 by axis.", "Hopping barrier: not settled, since the carrier's equivalent sites lie too far apart for this cell."]}, "run_times": {"this_property": ["Our DFT code, r²SCAN single point, 2 runs (72 atoms): 11 s (18 k-points) and 20 s (60 k-points) on 16 vCPUs (AMD EPYC).", "Our DFT code, r²SCAN single point with band energies, 4 runs (72 atoms, 18 k-points): from 20 s (bands at 23 k-points) to 28 s (bands at 47 k-points) on 16 vCPUs (AMD EPYC), summing to 95 s.", "Our DFT code, r²SCAN DFPT Γ-point phonons, permittivity and Born charges with their ground state (72 atoms, 18 k-points, further k-points of its own for the field's response): 3.9 min on 16 vCPUs (AMD EPYC).", "pydefect, finite-size charge corrections, 4 runs: 5 to 7 s each on 4 vCPUs, summing to 23 s."]}}